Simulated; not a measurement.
{"formula": "Cs2URu3O12", "space_group": "R-3m", "property": "altermagnetism and spin splitting", "method": {"name": "r²SCAN", "program": "dft", "known_error": "Its classing of a given order agreed with a second analysis for all 137 antiferromagnets in our tests, so it is as sure as the calculated order and structure."}, "notes": ["These values belong to the calculated collinear order, which may well not be the real one, and another order would have others.", "The values leave out spin–orbit coupling.", "The remaining notes are on the crystal's structure and ground state.", "A non-collinear magnetic order, of which none was calculated, may be lower.", "Without a U, r²SCAN can turn an insulating oxide or halide with moments into a metal.", "The magnetic orders were compared without spin–orbit coupling, which is strong on Ru, and can change which is lowest.", "r²SCAN can give a metal moments that are too large, or that the real one lacks, and can choose the wrong order."], "caution": "The crystal's structure or ground state is in some doubt; see the notes after the results.", "structure": {"cell": {"a": 7.187, "c": 18.718}, "sites": [["Cs", "6c", 0, 0, 0.3838], ["U", "3a", 0, 0, 0], ["Ru", "9d", 0.5, 0, 0.5], ["O", "18h", 0.1262, 0.8738, 0.1806], ["O", "18h", 0.1351, 0.8649, 0.9355]], "relaxed_in": "r²SCAN", "starting_structure": "a calculated one from the Alexandria database"}, "values": {"is_altermagnet": false, "largest_spin_moment_within_a_sphere_μB": 1.14}, "ground_state": {"method": "r²SCAN", "program": "dft", "energy_above_hull_meV_per_atom": 0, "magnetic_order": "antiferromagnetic"}, "notes_on_the_results": {"notes": ["In the calculated order, spins are opposed in 2/3 of the Ru–Ru pairs at 3.59 Å. The real crystal's pattern can be another.", "It isn't an altermagnet, since a translation takes one spin's atoms to the other's, which makes the two spins' bands the same at every k-point. None of the orders that were searched is one.", "The remaining notes are on the crystal's structure and ground state.", "In its magnetic order, a distortion strains the crystal by up to 0.3% and shifts atoms by up to 0.05 Å, which is averaged out in the structure that is given."]}}